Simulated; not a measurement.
{"formula": "Ni9Si4B2", "space_group": "I-42m", "property": "relaxed structure and formation energy", "method": {"name": "r²SCAN", "program": "dft", "known_error": "On alloys and other crystals with few anions or none in our tests, it missed measured formation enthalpies by 0.05 eV per atom and volumes by 1.5% on average. Its competing phases and elements may have used any of our builds. Put on one zero, their energies agreed within 0.13 meV per atom in nine of ten, but about one magnetic run in fifty ended in another state."}, "notes": ["A learned potential took the relaxation's first steps, and DFT finished it. No distortion of lower symmetry was looked for, except any that an order of spins or orbitals brings, so the crystal may be unstable against one.", "The hull is built from a list of measured and predicted phases of these elements, in the same method. Most of those were relaxed by a learned potential and then loosely by DFT, which in a few left the potential's cell as it was.", "In our tests the cohesive energies of 22 transition metals missed by 0.4 eV per atom on average, and a compound carries its elements' errors in proportion.", "The states at the Fermi level are averaged over about 0.1 eV.", "A label such as Ni1 counts that element's sites, in the structure's order.", "The formation energy is relative to ferromagnetic fcc Ni, diamond Si and α-rhombohedral B.", "Our list of phases has no other structure of this formula, so none was compared.", "The relaxed crystal is itself among the listed phases, one from the Materials Project."], "structure": {"cell": {"a": 8.58, "c": 4.123}, "sites": [["Ni", "2a", 0, 0, 0], ["Ni", "16j", 0.0792, 0.2947, 0.2485], ["Si", "8i", 0.157, 0.157, 0.7182], ["B", "4c", 0, 0.5, 0]], "relaxed_in": "r²SCAN", "before_relaxation": {"source": "a calculated one from the Materials Project", "space_group": "I-42m", "cell": {"a": 8.662, "c": 4.163}, "sites": [["Ni", "2a", 0, 0, 0], ["Ni", "16j", 0.0788, 0.2945, 0.2501], ["Si", "8i", 0.1577, 0.1577, 0.7212], ["B", "4c", 0, 0.5, 0]]}}, "values": {"formation_energy_eV_per_atom": -0.459, "energy_above_hull_meV_per_atom": 0, "cohesive_energy_eV_per_atom": 5.32, "band_gap_eV": 0.0, "states_at_fermi_level_per_eV_per_atom": 0.33, "unenhanced_sommerfeld_coefficient_mJ_per_K2_per_mol_of_atoms": 0.78, "density_g_per_cm3": 7.25, "volume_Å3_per_atom": 10.12, "magnetic_order": "none", "dimensions_of_bonding": 3, "is_polar": false, "nearest_neighbours_Å": {"B–B": 2.06, "Ni–B": 2.15, "Ni–Si": 2.23}, "neighbours": {"Ni1": "4 Si at 2.23 Å and 8 Ni at 2.81 Å", "Ni2": "2 B at 2.15 Å, 4 Si at 2.30 to 2.57 Å and 8 Ni at 2.46 to 2.81 Å", "Si": "9 Ni at 2.23 to 2.57 Å", "B": "2 B at 2.06 Å and 8 Ni at 2.15 Å"}, "shortest_distances_of_other_pairs_Å": {"Si–Si": 3.06}, "lowest_mixture_of_other_formulas": [{"formula": "Ni2Si", "space_group": "Pnma", "share_of_atoms": 0.7, "formation_energy_eV_per_atom": -0.529, "structure_is_from": "the Materials Project"}, {"formula": "Ni8Si2B3", "space_group": "Pmmn", "share_of_atoms": 0.217, "formation_energy_eV_per_atom": -0.41, "structure_is_by_analogy": true}, {"formula": "B", "share_of_atoms": 0.083}], "energy_above_that_mixture_meV_per_atom": 0}, "notes_on_the_results": {"notes": ["No lower state came from starting with parallel spins."]}, "run_times": {"relaxation_and_ground_state": ["r²SCAN single point, 5 runs (15 atoms): from 10 s (192 k-points, light settings) to 29 s (648 k-points) on 4 vCPUs (AMD EPYC), summing to 98 s.", "r²SCAN relaxation (15 atoms, 320 k-points, 6 steps): 12 s on 16 vCPUs (AMD EPYC).", "r²SCAN single point with band energies (15 atoms, 320 k-points, bands at 150 k-points): 16 s on 16 vCPUs (AMD EPYC).", "Together these used 14 vCPU-minutes."]}}